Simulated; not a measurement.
{"formula": "FePd7", "space_group": "I4/mmm", "property": "surface energy and work function", "of": {"face": "(1 0 1)", "terminations": ["Pd, with Pd at 0.46 Å, Pd at 0.91 Å, Pd at 1.39 Å, Pd at 1.89 Å and Fe at 2.34 Å beneath it as cut", "Pd, with Pd at 0.49 Å and Fe at 0.95 Å beneath it as cut"]}, "method": {"name": "r²SCAN on a slab", "program": "dft", "known_error": "In our r²SCAN tests on four faces of Fe and Ni, work functions were 0.25 to 1.0 eV too low, and Fe's mean surface energy matched measurement; other magnets' are untested."}, "notes": ["The slab was started in the crystal's magnetic order, and no other was tried at the face.", "The surface stress is rough: in our test on one face of a metal, it went from 0.8 to 1.9 N/m with the mesh and the thickness.", "The moments are sizes, for each element's outermost atoms, however deep those lie. Each is within a sphere whose radius is about 0.4 of its atom's shortest bond, so a change in that bond at the face changes the value by that alone.", "The cut breaks 45.1 Pd–Pd (2.70 to 2.81 Å) and 12.9 Fe–Pd (2.70 to 2.75 Å) bonds per nm², for the two new faces together.", "The slab's two sides differ, so its energy and stress are their means, and any pair of numbers is in the order of the terminations.", "The slab is bare and stoichiometric. A learned potential (PET-OMat) chose its cut and starting positions, from which r²SCAN relaxed it, with its middle held. A reconstruction may have been missed, and no other thickness was tried.", "The remaining notes are on the crystal's structure and ground state.", "r²SCAN puts the magnetic metals Cr, Fe and Co too low in energy beside many of their compounds, so one that has been made can seem unstable, most of all where that element is among its competing phases.", "r²SCAN can give a metal moments that are too large, or that the real one lacks, and can choose the wrong order."], "values": {"mean_surface_energy_J_per_m2": 1.91, "work_function_eV": [4.82, 4.74], "mean_tensile_surface_stress_averaged_over_directions_N_per_m": 1.9, "outer_atoms_move_out_from_slab_middle_A": [{"Pd": -0.15}, {"Pd": -0.14}], "moment_within_spheres_of_topmost_atoms_μB": [{"Pd": 0.3, "Fe": 3.58}, {"Pd": 0.19, "Fe": 3.59}], "their_moment_within_spheres_in_the_crystal_μB": [{"Pd": 0.37, "Fe": 3.58}, {"Pd": 0.26, "Fe": 3.58}]}, "structure": {"cell": {"a": 3.892, "c": 15.489}, "sites": [["Fe", "2a", 0, 0, 0], ["Pd", "2b", 0, 0, 0.5], ["Pd", "4e", 0, 0, 0.2511], ["Pd", "8g", 0, 0.5, 0.1205]], "relaxed_in": "r²SCAN", "starting_structure": "a calculated one from the Alexandria database", "slab": {"atoms": 24, "thickness_A": 11.3, "surface_cell": {"a": 3.89, "b": 8.22, "gamma": 103.7}}}, "ground_state": {"method": "r²SCAN", "program": "dft", "energy_above_hull_meV_per_atom": 5, "magnetic_order": "ferromagnetic"}, "notes_on_the_results": {"notes": ["Another cut of this face gives 1.89 J/m², as the mean of its two sides.", "Another cut of this face gives 1.93 J/m²."]}, "run_times": {"this_property": ["The learned potential PET-OMat, first guess at the structure, which DFT may not use (8 atoms): 17 s on 4 vCPUs (AMD EPYC).", "The learned potential PET-OMat, screening and relaxations of candidate slabs, 3 runs (at most 96 atoms): from 36 s (1 face) to 2.9 min (14 faces) on 16 vCPUs (AMD EPYC), summing to 4.2 min.", "r²SCAN relaxation in a fixed cell (40 atoms, 28 k-points, spin-polarised, cell with vacuum, 4 steps): 78 s on 16 vCPUs (AMD EPYC).", "r²SCAN relaxation in a fixed cell (16 atoms, 100 k-points, spin-polarised, cell with vacuum, 4 steps): 2.4 min on 4 vCPUs (Intel Xeon Platinum 8488C).", "r²SCAN single point (40 atoms, 60 k-points, spin-polarised, cell with vacuum): 1.8 min on 16 vCPUs (AMD EPYC).", "r²SCAN single point (8 atoms, 1,740 k-points, spin-polarised): 8 s on one H100 GPU.", "r²SCAN single point, 2 runs (spin-polarised): 99 s (16 atoms, 196 k-points, cell with vacuum) and 3.4 min (8 atoms, 1,764 k-points) on 4 vCPUs (Intel Xeon).", "r²SCAN relaxation in a fixed cell, 3 runs (spin-polarised, cell with vacuum, 4 steps): from 1.9 min (48 atoms, 30 k-points) to 2.1 min (24 atoms, 50 k-points) on 16 vCPUs (AMD EPYC), summing to 6.2 min.", "r²SCAN single point, 5 runs (spin-polarised): from 61 s (8 atoms, 1,764 k-points) to 3.6 min (48 atoms, 56 k-points, cell with vacuum) on 16 vCPUs (AMD EPYC), summing to 10 min.", "Together these used 6.9 vCPU-hours and 8 s of an H100.", "These runs were for 5 cuts of its faces together."]}}